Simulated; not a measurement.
{"formula": "W2Si", "space_group": "I4/mcm", "property": "orbital make-up of the electronic states", "method": {"name": "r²SCAN, with Löwdin's projections of the states", "program": "our DFT code", "known_error": "In our tests on 61 crystals, our DFT code and VASP agreed within 0.05 eV on a centre and 1 point on a share nine times in ten, but another choice of orbitals often changes a share by 10 to 60% of itself, and typically moves a centre by 0.1 eV, or by 0.3 for an early metal's d and 0.7 for a metal's p."}, "notes": ["Our DFT code projects the states on free atoms' orbitals, made orthogonal by Löwdin's method, and our own script averages over energy, so counts and shares are approximate.", "A shell's centre is the mean energy of the middle 80% of its filled states, over all its element's atoms, and its marks are the means around their 10% and 90% points. Its count includes its share of the bonds, so a formally empty shell has one too.", "Energies are from the Fermi level, and states are counted down to −17 eV. A shell may have gaps between its marks, so its centre is a mean and needn't be a level. Weight in a distant band can pull a mark far out, and the centre too.", "Densities of states are of both spins, and are converged to about 5%, except beside narrow peaks and in dips. Those at the Fermi level are averaged over about 0.1 eV, so beside a steep edge they take in its tail.", "The rest of the states lies in shells that aren't named, such as most elements' outer s, or in no orbital, as between the atoms. Most metals' empty p shells aren't projected on, so their neighbours' counts and shares take in part of that weight.", "These states are calculated without spin–orbit coupling, which would split W 5d."], "values": {"filled_shells": {"W 5d": {"electrons_per_atom": 5.1, "centre_eV": -3.17, "lower_mark_eV": -6.4, "upper_mark_eV": -0.7}, "Si 3p": {"electrons_per_atom": 2.8, "centre_eV": -5.45, "lower_mark_eV": -9.3, "upper_mark_eV": -2.8}}, "states_at_the_fermi_level_per_eV_per_atom": 0.54, "mean_states_per_eV_per_atom_in_ranges_from_the_fermi_level": {"−1.5 to 0 eV": 0.59, "−0.3 to 0 eV": 0.49, "0 to 0.3 eV": 0.64, "0 to 1.5 eV": 0.57}, "shares_at_the_fermi_level_percent": {"W 5d": 89, "Si 3p": 5, "the rest": 6}, "states_at_the_fermi_level_per_eV_per_atom_of_its_element": {"W 5d": 0.72, "Si 3p": 0.078}}, "structure": {"cell": {"a": 5.944, "c": 4.895}, "sites": [["W", "8h", 0.1594, 0.6594, 0], ["Si", "4a", 0, 0, 0.25]], "relaxed_in": "r²SCAN", "starting_structure": "a calculated one from the Open Quantum Materials Database"}, "ground_state": {"method": "r²SCAN", "program": "our DFT code", "energy_above_hull_meV_per_atom": 21, "magnetic_order": "none"}, "notes_on_the_results": {"notes": ["Within 1.5 eV of the Fermi level the density of states, per eV and atom and averaged over about 0.1 eV, is highest (0.86) at the upper end of that range. Within 1.5 eV of the Fermi level it is lowest (0.42) at +0.55 eV.", "The remaining notes are on the crystal's structure and ground state.", "Another structure of this formula, one from OQMD in space group Fddd, lies 21 meV per atom below the crystal."]}, "run_times": {"this_property": ["Our DFT code, r²SCAN single point with density of states (6 atoms, 9×9×9 k-mesh, 17×17×17 k-mesh for the density of states): 10 s on 16 vCPUs (AMD EPYC)."]}}